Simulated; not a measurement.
{"formula": "SrZr2F10", "space_group": "C2/c", "property": "band gap", "method": {"name": "HSE06, without phonons or spin–orbit coupling, but for the values that name the coupling", "program": "dft"}, "values": {"band_gap_eV": 8.22, "gap_type": "direct", "valence_top_at": "Γ", "conduction_bottom_at": "Γ", "least_direct_gap_eV": 8.22, "band_gap_with_spin_orbit_eV": 8.22}, "structure": {"cell": {"a": 5.801, "b": 15.696, "c": 8.803, "beta": 106.2}, "sites": [["Sr", "4e", 0, 0.0732, 0.25], ["Zr", "8f", 0.1866, 0.3487, 0.0855], ["F", "4e", 0, 0.3127, 0.25], ["F", "4e", 0, 0.8031, 0.25], ["F", "8f", 0.1325, 0.3634, 0.5693], ["F", "8f", 0.134, 0.2116, 0.0699], ["F", "8f", 0.1906, 0.0595, 0.0293], ["F", "8f", 0.2441, 0.4454, 0.2367]], "relaxed_in": "r²SCAN", "starting_structure": "a guess, made by putting other elements into another crystal's structure, and relaxing or resizing it with learned potentials"}, "ground_state": {"method": "r²SCAN", "program": "dft", "energy_above_hull_meV_per_atom": 26, "band_gap_eV": 6.7, "magnetic_order": "none"}, "notes_on_the_results": {"notes": ["Spin–orbit coupling doesn't change the gap in r²SCAN on this structure, and so is taken not to change HSE06's."], "on_the_method": {"known_error": "In our tests on 19 halides to which it gave over 6 eV, HSE06 was 2 eV narrower than the measured gap on average."}}, "run_times": {"this_property": ["HSE06 single point with band energies (26 atoms, 20 k-points, bands at 3 k-points): 35 s on 16 vCPUs (AMD EPYC).", "r²SCAN+SOC single point with band energies (26 atoms, 24 k-points, with a search for the band edges over many further k-points): 29 s on 16 vCPUs (AMD EPYC).", "Together these used 17 vCPU-minutes.", "Of these, the runs added for a study of the band edges with spin–orbit coupling (methods run: r²SCAN+SOC) used 7.7 vCPU-minutes.", "A calculation may also rest on runs that weren't added for it."]}}